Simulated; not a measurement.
{"formula": "Ba3GaI2", "space_group": "C2/m", "property": "band gap", "method": {"name": "HSE06, without phonons or spin–orbit coupling", "program": "dft", "known_error": "In our tests HSE06 left no gap in two magnets that are measured to have one of about 1 eV or more."}, "notes": ["The calculation keeps the crystal's symmetry, so it could miss a gap that needs orbitals or charges to order, or atoms to pair.", "The remaining notes are on the crystal's structure and ground state.", "Without a U, r²SCAN+rVV10 can turn an insulating oxide or halide with moments into a metal.", "r²SCAN+rVV10 can give a metal moments that are too large, or that the real one lacks, and can choose the wrong order."], "structure": {"cell": {"a": 8.467, "b": 14.946, "c": 8.744, "beta": 108.77}, "sites": [["Ba", "4i", 0.2814, 0, 0.7809], ["Ba", "8j", 0.2439, 0.3221, 0.7747], ["Ga", "4g", 0, 0.3309, 0], ["I", "2a", 0, 0, 0], ["I", "2d", 0, 0.5, 0.5], ["I", "4h", 0, 0.155, 0.5]], "relaxed_in": "r²SCAN+rVV10", "starting_structure": "a calculated one from the Alexandria database"}, "values": {"band_gap_eV": 0.0, "sizes_of_the_largest_moments_within_atomic_spheres_μB": {"Ga": 0.3}}, "ground_state": {"method": "r²SCAN+rVV10", "program": "dft", "energy_above_hull_meV_per_atom": 39, "band_gap_eV": 0.0, "band_gap_with_spin_orbit_eV": 0.0, "magnetic_order": "antiferromagnetic"}, "notes_on_the_results": {"notes": ["The bands touch, cross or nearly do, so any gap is under 0.05 eV.", "The band edges aren't followed once the gap has closed, so how far the bands overlap or have crossed is unknown."]}, "run_times": {"this_property": ["HSE06 single point with band energies (24 atoms, 9 k-points, bands at 8 k-points, spin-polarised): 2.9 min on 32 vCPUs (Intel Xeon)."]}}